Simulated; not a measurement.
{"formula": "Al8SbAs7", "space_group": "F-43m", "property": "a dopant's or impurity's charge states, levels and formation energy", "of": {"defect": "N on Sb's site"}, "series": ["Guests on Sb's site in Al8SbAs7 (F-43m)", "N on Sb's site in different crystals"], "results": {"r²SCAN": {"method": {"name": "r²SCAN supercell at one k-point, searched from several starting structures in PBEsol, corrected for its size, and set against HSE06's band edges, with the energies of the states that are stable or nearly so from a larger supercell of 128 atoms at four k-points", "program": "VASP 6.6.1 for the supercells and the alignment of the band edges, and our DFT code for the host's permittivities, gap in HSE06 and competing phases, with our own scripts for the search, the relaxations and the size correction", "known_error": "As it's run here, against 16 measured levels of s and p elements on a site (12 in Si or Ge), this method was 0.09 eV off on average, or 7% of the gap (34% at worst), where guessing mid-gap is 31% off. That passed our mark. It gave no value for 2 more. The tests of the method as it's run here weren't blind: the calculation, and our rules for which values count, were refined after results on those cases had been seen, though nothing was fitted to them. Formation energies were checked only for 8 interstitial 3d metals in Si, and were 0.43 eV (16%) from measured ones on average, and mostly too low.", "formation_energies": "They are VASP's, all raised by 0.17 eV, which is our DFT code's difference from it on single points at a charge of 0, each with its own elements. That is because VASP's PAW files here are lighter."}, "values": {"host_band_gap_in_HSE06_eV": 1.65, "stable_charges": [0], "transition_levels": [], "formation_energy_with_fermi_level_at_valence_band_top_eV": {"0": 1.66, "-1": 3.94}, "formation_energy_with_fermi_level_in_mid_gap_eV": 1.66, "growth_for_these_energies": {"favours_the_defect": "most", "chemical_potentials_from_elements_at_0_K_eV": {"N": -2.71, "Sb": 0.0}, "in_equilibrium_with": ["the phases into which the crystal would decompose, in its place", "solid AlSb from the Materials Project", "solid AlN from the Materials Project"]}}, "bader_charges": {"method": "Bader's partition of r²SCAN's density in our DFT code, on VASP's structures and spins, in units of e. They are usually much smaller than formal charges.", "by_the_cell's_charge": {"0": {"guest": -2.47, "atom_that_it_replaces": -1.97, "nearest_neighbours": [{"element": "Al", "count": 4, "mean_charge": 2.16, "in_the_perfect_crystal": 2.07}]}}}, "second_code": {"method": "Our DFT code repeated the stable states in r²SCAN as single points on VASP's structures and spins, with its own PAW files and its own energies of the elements. It then searched each for a lower electronic state, with the spin free and the atoms held. The structures, the band edges, any change in a larger supercell and any hydrogen-like estimate are taken from the first calculation, so those aren't checked.", "formation_energy_from_the_elements_in_mid_gap": {"dft_eV": -1.05, "difference_as_percent": 13.8}, "search_by_charge": {"0": "It found no state more than 0.05 eV lower."}}}, "HSE06": {"method": {"name": "HSE06 supercell at one k-point, with the atoms relaxed from where r²SCAN left them after a search in PBEsol, and corrected for its size, with r²SCAN's changes of energy in a larger supercell of 128 atoms at four k-points", "program": "Our DFT code, after the semilocal runs in VASP 6.6.1, with our own scripts for the search, the relaxations and the size correction", "known_error": "As it's run here, against 18 measured levels of s and p elements on a site (13 in Si or Ge), this method was 0.08 eV off on average, or 9% of the gap (36% at worst), and mostly too high, where guessing mid-gap is 32% off. That passed our mark. The tests of the method as it's run here weren't blind: the calculation, and our rules for which values count, were refined after results on those cases had been seen, though nothing was fitted to them."}, "values": {"host_band_gap_eV": 1.66, "stable_charges": [0], "transition_levels": []}}, "DD-RSH-CAM": {"method": {"name": "DD-RSH-CAM supercell at one k-point, with the atoms relaxed from where r²SCAN left them after a search in PBEsol, and corrected for its size, with r²SCAN's changes of energy in a larger supercell of 128 atoms at four k-points", "program": "Our DFT code, after the semilocal runs in VASP 6.6.1, with our own scripts for the search, the relaxations and the size correction", "known_error": "As it's run here, against 16 measured levels of s and p elements on a site (13 in Si or Ge), this method was 0.10 eV off on average, or 10% of the gap (42% at worst), and mostly too high, where guessing mid-gap is 31% off. That passed our mark. It gave no value for 2 more. The tests of the method as it's run here weren't blind: the calculation, and our rules for which values count, were refined after results on those cases had been seen, though nothing was fitted to them."}, "values": {"host_band_gap_eV": 1.78, "stable_charges": [0], "transition_levels": []}}}, "formation_energy_from_the_elements_in_mid_gap": {"about": "The guest comes from its element at 0 K, and any atom that it replaces returns to its own, so no compound limits their chemical potentials. The Fermi level is in the middle of HSE06's gap, and each method has its own lowest charge there. The elements have r²SCAN's structures and magnetic orders in each method, but for weak moments and moves worth under 0.05 eV, and any change that r²SCAN found in a larger supercell is added in each. Unless it's noted otherwise, the r²SCAN and rev-vdW-DF2 values are VASP's, shifted by our DFT code's difference from it on single points in r²SCAN. The HSE06 value comes from the same code and supercells as its levels, with no dispersion forces. The rev-vdW-DF2 value comes from single points in VASP on r²SCAN's structures and spins, at each charge within 0.5 eV of the lowest in r²SCAN. HSE06's and rev-vdW-DF2's formation energies haven't been checked against measurements.", "r²SCAN": {"program": "VASP, shifted towards our DFT code", "charge": 0, "energy_eV": -1.05}, "HSE06": {"program": "our DFT code", "charge": 0, "energy_eV": -0.77, "by_charge_with_fermi_level_at_valence_band_top_eV": {"0": -0.77}}, "rev-vdW-DF2": {"program": "VASP, shifted towards our DFT code", "charge": 0, "energy_eV": -1.59}, "agreement": {"on_the_sign": "they agree", "spread_eV": 0.82, "spread_as_percent_of_the_mean_size": 72}}, "explaining_quantities": {"about": "These are for the first supercell, and the charges that came out stable, except those whose energy is only an estimate. Each functional relaxes from the last one's structure, and stops once it's predicted to gain under 8 meV more (16 in r²SCAN, after its first step), so distances may be a few hundredths of an Å off its own minimum, or still the last one's. One k-point can split bonds that should be equal, by as much as 6% for a soft centre in a narrow gap, and so a splitting of that size doesn't show a real distortion. A guest's move off its site may be false too. Orbitals are Kohn–Sham ones at the supercell's one k-point, which misses the band edges, and count from that functional's own valence-band top with no correction for the cell's charge, so they aren't transition levels. The nearest atoms needn't all be bonded.", "host_band_edges_on_r²SCAN's_structure_with_the_mean_potentials_aligned": {"r²SCAN": {"valence_band_top_eV": 0.0, "conduction_band_bottom_eV": 1.37}, "HSE06": {"valence_band_top_eV": -0.25, "conduction_band_bottom_eV": 1.4}}, "host_static_permittivity_in_r²SCAN_principal_values": [10.5, 10.5, 10.5], "r²SCAN": {"moments_and_shares": "within VASP's atomic spheres", "nearest_atoms_of_the_replaced_atom_Å": {"Al": [2.59, 2.59, 2.59, 2.59]}, "by_charge": {"0": {"no_atom_moved_in_this_functional": true, "nearest_atoms_Å": {"Al": [2.02, 2.02, 2.02, 2.03]}, "guest_off_its_site_Å": 0.01, "largest_move_of_a_host_atom_Å": 0.57, "the_cell's_moment_μB": 0, "highest_filled_orbital": {"eV": -0.09, "percent_on_the_guest": 0}, "lowest_empty_orbital": {"eV": 1.93, "percent_on_the_guest": 11}}}}, "HSE06": {"moments_and_shares": "Hirshfeld's and Voronoi's, in our DFT code", "nearest_atoms_of_the_replaced_atom_Å": {"Al": [2.58, 2.58, 2.58, 2.59]}, "by_charge": {"0": {"no_atom_moved_in_this_functional": true, "nearest_atoms_Å": {"Al": [2.01, 2.01, 2.01, 2.02]}, "guest_off_its_site_Å": 0.01, "largest_move_of_a_host_atom_Å": 0.57, "the_cell's_moment_μB": 0, "highest_filled_orbital": {"eV": -0.12, "percent_on_the_guest": 0}, "lowest_empty_orbital": {"eV": 2.24, "percent_on_the_guest": 5}}}}, "DD-RSH-CAM": {"moments_and_shares": "Hirshfeld's and Voronoi's, in our DFT code", "nearest_atoms_of_the_replaced_atom_Å": {"Al": [2.58, 2.58, 2.58, 2.58]}, "by_charge": {"0": {"nearest_atoms_Å": {"Al": [2.01, 2.01, 2.01, 2.02]}, "guest_off_its_site_Å": 0.0, "largest_move_of_a_host_atom_Å": 0.57, "the_cell's_moment_μB": 0, "highest_filled_orbital": {"eV": -0.12, "percent_on_the_guest": 0}, "lowest_empty_orbital": {"eV": 2.34, "percent_on_the_guest": 5}}}}}, "structure": {"host": {"relaxed_in": "r²SCAN", "relaxed_by": "our DFT code", "cell": {"a": 11.485}, "sites": [["Al", "16e", 0.13, 0.13, 0.13], ["Al", "16e", 0.6246, 0.6246, 0.6246], ["Sb", "4a", 0, 0, 0], ["As", "4b", 0.5, 0.5, 0.5], ["As", "24g", 0.5005, 0.25, 0.25]], "starting_structure": "an ordered model of a disordered alloy, made by putting other elements into a structure from the Materials Project or the Crystallography Open Database and relaxing it with the learned potential PET-OMat"}, "defect_in_r²SCAN": {"supercell_vectors_Å": [[0.0, 11.485, 0.0], [-11.485, 0.0, 0.0], [0.0, 0.0, 11.485]], "the_16_nearest_atoms_from_the_guest_by_charge_Å": {"0": [["Al", 1.16, 1.16, 1.17], ["Al", 1.15, -1.18, -1.17], ["Al", -1.18, 1.16, -1.16], ["Al", -1.18, -1.17, 1.17], ["As", 2.75, 2.75, 0.01], ["As", 2.75, 0.0, 2.76], ["As", 2.75, -0.02, -2.76], ["As", -0.02, 2.75, -2.76], ["As", 2.75, -2.76, -0.01], ["As", 0.0, 2.75, 2.76], ["As", -0.01, -2.76, 2.75], ["As", -2.76, 2.75, -0.01], ["As", -2.76, 0.0, 2.75], ["As", 0.0, -2.76, -2.76], ["As", -2.77, 0.0, -2.76], ["As", -2.76, -2.76, 0.0]]}}}, "notes": {"on all the methods": ["Charges from +2 to −2 were calculated, in a supercell of 64 atoms whose images lie 11.5 Å apart. There, at one mean-value k-point, away from Γ, VASP relaxed 21 defect structures with PBEsol, and then, with r²SCAN, the best at each charge that the defect held. A relaxation stops, often at its first step in the second functional, once it is predicted to gain under 4 meV more in the first or 8 meV in the second (16 after its first step), and that gain is counted. One that runs out of steps may have up to 50 meV left. The size correction (after Kumagai and Oba) uses a static permittivity of 10.5. Of the structures in PBEsol, 4 began from random distortions, at a charge of 0. Where PBEsol left other forms near the best there, the lowest few were relaxed in r²SCAN too. Last, one in PBEsol began from the best structure of a nearby charge. That stage found no clearly lower state that is counted.", "An electron that might trap itself beside it wasn't sought.", "Only the nearest neighbours are listed, so longer bonds may be left out.", "Every value leaves out spin–orbit coupling, which in r²SCAN narrows the host's gap by 0.13 eV (9%).", "The host was relaxed with its symmetry kept. On a coarser k-mesh that both codes took, VASP's gap with the supercell's PAW files differs from our DFT code's in HSE06 by +0.020 eV (+1.2%), and in DD-RSH-CAM by +0.085 eV (+4.8%). The conduction-band bottom is set by our DFT code's gap, so depths below it from VASP's cells would change by as much against VASP's own.", "DD-RSH-CAM's share of exact exchange comes from the electronic permittivity in r²SCAN, and wasn't made self-consistent. Fitted to the screening in the random-phase approximation on r²SCAN's bands, its inverse range is 1.18 Å⁻¹.", "The search can still miss a lower structure. In 91 settled defects of a random sample, twelve further random starting structures at each charge that they held lowered the least energy at some Fermi level by over 0.1 eV in 11, in r²SCAN's first supercell. The median of those falls was 0.4 eV (17% of the gap), and the largest 1.9 eV. Counting unstable charges too, 27 of 424 states fell by over 0.1 eV. This record's values include no such further random structures.", "To scale any error here, 0.1 eV is 6% of this crystal's gap in HSE06. The tests and other runs of ours that the methods' notes cite mostly used earlier builds of the programs."], "on r²SCAN": ["Aligned by the mean electrostatic potential, HSE06's valence-band top lies 0.25 eV below r²SCAN's, and its conduction-band bottom 0.03 eV above r²SCAN's, whose gap is 1.37 eV with the supercell's settings. Unless it is said below, a deep level stays put while those edges move, so its depth changes by that edge's shift.", "With r²SCAN, VASP also relaxed the states that are stable or nearly so in a larger supercell, of 128 atoms whose images lie 16.2 Å apart, and corrected them likewise. That changed their energies by −0.02 eV at 0. In that cell they and the perfect crystal were last relaxed with four k-points in place of one, which by itself changed their energies by up to 0.01 eV. The results include those changes, while the structures are the first cell's. Any other charge takes the change of the nearest one that was repeated. Counting from the valence-band top, the first cell alone gave no level in the gap.", "The defect is neutral at every Fermi level, with no level in the gap.", "At a charge of 0, it has 4 Al at 2.02 Å, where Sb had 4 Al at 2.59 Å.", "These energies put the crystal 20 meV per atom above its competing phases of other formulas, which is within the functional's error, so it is taken as level with them, which narrows the chemical potentials' range or fixes them.", "With the Fermi level at the valence-band top, the formation energy is 2.94 eV at a charge of +2 and 6.51 eV at −2. By these runs those charges are never stable, and in a larger cell the defect may not keep them.", "N₂ is taken as no richer than at 1000 K and 1 bar, and all else is at 0 K.", "At a charge of −1, where it isn't stable, the last carriers may be the band's own, which only so small a cell holds near the defect.", "The chemical potentials rest on energies at 0 K in r²SCAN, by our DFT code, of the elements, the host and any competing phases, each relaxed within its symmetry and searched for lower magnetic states in small cells. Those phases were picked from lists of known and predicted crystals by earlier calculations and learned potentials' estimates, so one may have been missed. Unmeasured cells that seem to be only the host with a little of the guest weren't counted.", "The formation energy depends only on the difference between the two chemical potentials, and other pairs may give the same."], "on HSE06": ["Our DFT code then relaxed the perfect cell and four of the defect's structures in HSE06, on the same lattice. The perfect cell's atoms moved by up to 0.01 Å, which gained 0.00 eV, and the defect's structures were given the same moves beforehand. The valence-band top and the gap of 1.66 eV are HSE06's by our DFT code for the crystal's own cell, whose atoms were relaxed likewise, but on a k-mesh and with its symmetry kept. That widened the gap by 0.01 eV.", "At each structure's end our DFT code searched for a lower electronic state, with the net spin free. The atoms were held in that search, so it can miss a state that is lower only once they have moved. For the states that count it found none more than 0.03 eV lower.", "With r²SCAN, VASP also relaxed the states that are stable or nearly so in a larger supercell, of 128 atoms whose images lie 16.2 Å apart, and corrected them likewise. That changed their energies by −0.02 eV at 0. In that cell they and the perfect crystal were last relaxed with four k-points in place of one, which by itself changed their energies by up to 0.01 eV. HSE06 wasn't run in that cell, and its energies at those charges are given the same changes. Any other charge takes the change of the nearest one that was repeated.", "The defect is neutral at every Fermi level, with no level found in the gap. No positive state was found to be stable in the gap. No negative state was found to be stable in the gap.", "Counting from the valence-band top, the study from r²SCAN's energies, in HSE06's gap of 1.65 eV on r²SCAN's structure, has no level in the gap.", "At a charge of 0, it has 4 Al at 2.02 Å, where Sb had 4 Al at 2.58 Å.", "The defect's own relaxation in HSE06 gained 0.02 eV at +2, 0.00 eV at 0, 0.00 eV at −1 and 0.00 eV at −2."], "on DD-RSH-CAM": ["Our DFT code then relaxed the perfect cell and four of the defect's structures in DD-RSH-CAM, on the same lattice. The perfect cell's atoms moved by up to 0.01 Å, which gained 0.00 eV, and the defect's structures were given the same moves beforehand. The valence-band top and the gap of 1.78 eV are DD-RSH-CAM's by our DFT code for the crystal's own cell, whose atoms were relaxed likewise, but on a k-mesh and with its symmetry kept. That hardly changed the gap. DD-RSH-CAM's share of exact exchange falls from 100% at short range to 12% at long range, which is the inverse of the crystal's electronic permittivity, and is half way between at 0.4 Å.", "At each structure's end our DFT code searched for a lower electronic state, with the net spin free. The atoms were held in that search, so it can miss a state that is lower only once they have moved. For the states that count it found none more than 0.03 eV lower.", "With r²SCAN, VASP also relaxed the states that are stable or nearly so in a larger supercell, of 128 atoms whose images lie 16.2 Å apart, and corrected them likewise. That changed their energies by −0.02 eV at 0. In that cell they and the perfect crystal were last relaxed with four k-points in place of one, which by itself changed their energies by up to 0.01 eV. DD-RSH-CAM wasn't run in that cell, and its energies at those charges are given the same changes. Any other charge takes the change of the nearest one that was repeated.", "The defect is neutral at every Fermi level, with no level found in the gap. No positive state was found to be stable in the gap. No negative state was found to be stable in the gap (though the crossing (0/−1) lies only 0.43 eV inside the conduction band).", "Counting from the valence-band top, the study from r²SCAN's energies, in HSE06's gap of 1.7 eV, has no level in the gap.", "At a charge of 0, it has 4 Al at 2.01 Å, where Sb had 4 Al at 2.58 Å.", "The defect's own relaxation in DD-RSH-CAM gained 0.03 eV at +2, 0.00 eV at 0, 0.01 eV at −1 and 0.00 eV at −2."]}, "run_times": ["HSE06 single point, with a search for lower states, in our DFT code (64 atoms): 852 s on 8 vCPUs (Intel Xeon).", "HSE06 relaxation, with a search for lower states, in our DFT code, 5 runs (64 atoms): 854 to 2,150 s each on 8 vCPUs (Intel Xeon).", "HSE06 band edges of the host in our DFT code, 2 runs (16 atoms): 26 to 27 s each on 16 vCPUs (AMD EPYC).", "HSE06 relaxation of the host's own cell in our DFT code (16 atoms): 30 s on 8 vCPUs (AMD EPYC).", "DD-RSH-CAM single point, with a search for lower states, in our DFT code (64 atoms): 2,237 s on 8 vCPUs (Intel Xeon).", "DD-RSH-CAM relaxation, with a search for lower states, in our DFT code, 5 runs (64 atoms): 461 to 3,237 s each on 8 vCPUs (AMD EPYC, Intel Xeon).", "DD-RSH-CAM band edges of the host in our DFT code (16 atoms): 99 s on 16 vCPUs (Intel Xeon).", "DD-RSH-CAM relaxation of the host's own cell in our DFT code (16 atoms): 45 s on 8 vCPUs (AMD EPYC).", "HSE06 single point of a reference in our DFT code, 2 runs (2 atoms): 8 to 39 s each on 8 vCPUs (AMD EPYC).", "r²SCAN single point, with a search for lower states, in our DFT code, 2 runs (64 atoms): 52 to 66 s each on 8 vCPUs (AMD EPYC, Intel Xeon).", "r²SCAN single point of a reference in our DFT code, 2 runs (2 atoms): 3 to 6 s each on 8 vCPUs (AMD EPYC)."]}